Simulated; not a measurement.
{"formula": "BaLaRuIn2", "space_group": "P4/mmm", "property": "plasma frequency and Fermi velocity", "method": {"name": "r²SCAN", "program": "The DFT code and BoltzTraP2 26.3.1", "known_error": "In our tests on 28 metals, its plasma frequencies missed the measured ones by 13% in the median and were mostly too high, most of all in the magnets Fe and FeSn, at 1.7 and 2.6 times the measured."}, "notes": ["BoltzTraP2 interpolated the bands from 336 irreducible k-points. The sums over the Fermi surface are at 300 K, without spin–orbit coupling. The plasma frequency is Drude's, unscreened. All electrons are taken to have one mean free path λ, which isn't calculated. Correlations that make electrons heavier are left out."], "values": {"plasma_frequency_eV": 3.58, "rms_fermi_velocity_1e5_m_per_s": 4.42, "resistivity_times_mean_free_path_1e-16_ohm_m2": 18.9, "lowest_plasma_frequency_eV": 3.14, "highest_plasma_frequency_eV": 4.32, "resistivity_times_mean_free_path_along_best_axis_1e-16_ohm_m2": 14.5, "resistivity_times_mean_free_path_along_worst_axis_1e-16_ohm_m2": 22.3}, "structure": {"cell": {"a": 5.409, "c": 5.171}, "sites": [["Ba", "1a", 0, 0, 0], ["La", "1c", 0.5, 0.5, 0], ["Ru", "1d", 0.5, 0.5, 0.5], ["In", "2e", 0, 0.5, 0.5]], "relaxed_in": "r²SCAN", "starting_structure": "a calculated one from the Alexandria database"}, "ground_state": {"method": "r²SCAN", "program": "dft", "energy_above_hull_meV_per_atom": 79, "magnetic_order": "none"}, "notes_on_the_results": {"notes": ["The plasma frequency is 3.14 eV in the ab plane and 4.32 along c, with a root mean square of 3.58. On their own k-mesh, these sums have 0.76 states per eV and atom at the Fermi level.", "The resistivity times λ is 22.3 × 10⁻¹⁶ Ω m² in the ab plane and 14.5 along c, with a harmonic mean of 18.9."]}, "run_times": {"this_property": ["r²SCAN single point with band energies, 2 runs (5 atoms, 288 k-points): 12 s (bands at 60 k-points) and 16 s (bands at 140 k-points) on 4 vCPUs (AMD EPYC).", "r²SCAN single point with band energies, 3 runs (5 atoms, 288 k-points): from 8 s to 9 s (both of those: bands at 320 k-points) on 16 vCPUs (AMD EPYC), summing to 25 s.", "BoltzTraP2, band interpolation and Boltzmann transport, 3 runs (5 atoms, 4 bands): from 3 s (60 irreducible k-points) to 5 s (336 irreducible k-points) on 4 vCPUs (Intel Xeon), summing to 11 s.", "Together these used 9.3 vCPU-minutes."]}}